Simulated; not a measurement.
{"material": "amorphous Si₃₆Al₃₅Ti₂₂P₇ oxide", "nominal_atomic_percent": {"Al": 12.24, "O": 65.03, "P": 2.45, "Si": 12.59, "Ti": 7.69}, "how_its_cells_were_made": "The learned potential PET-MAD-S 1.6 cooled 6 melts of about 100 atoms (starting temperature 3700 to 4000 K) at 81 to 89 K/ps, with its pressure corrected to DFT's, to 45% of their starting temperature, and then to 300 K in a few ps. VASP, in r²SCAN+rVV10 without spin, then relaxed each glass's atoms and volume at 0 K. Springs kept the hot anions from pairing. So fast a quench leaves more disorder than a real glass has, and the composition may really crystallise or unmix.", "cell": "Number 1 of 6. One cell's values scatter about the glass's.", "atoms_in_the_cell": {"Al": 12, "O": 65, "P": 2, "Si": 13, "Ti": 8}, "structure": {"method": "A learned potential's quench, last relaxed in r²SCAN+rVV10 by our DFT code.", "cubic_cell_side_angstrom": 10.994, "positions_angstrom": {"Al": [[3.21, 0.95, 10.13], [1.21, 9.25, 7.79], [7.25, 3.14, 1.93], [10.24, 8.44, 3.99], [5.7, 2.43, 4.27], [7.26, 2.22, 9.99], [10.79, 4.37, 6.95], [6.56, 10.39, 5.95], [9.55, 8.47, 9.61], [1.31, 10.84, 4.87], [4.18, 0.58, 5.7], [10.49, 10.53, 2.35]], "O": [[0.37, 9.83, 3.82], [9.42, 7.76, 8.03], [2.89, 9.22, 8.02], [1.75, 6.38, 2.01], [10.78, 9.74, 0.84], [7.14, 0.88, 8.95], [4.33, 0.08, 9.16], [8.82, 2.94, 9.85], [7.76, 10.11, 7.08], [0.7, 7.82, 6.98], [4.91, 10.2, 6.7], [4.13, 4.27, 0.74], [7.12, 10.95, 2.5], [6.16, 6.76, 10.71], [3.99, 1.76, 4.35], [5.53, 5.02, 7.39], [6.17, 6.36, 5.4], [6.98, 8.14, 2.45], [10.14, 5.93, 6.53], [10.47, 6.97, 3.16], [1.81, 8.22, 0.06], [0.62, 10.57, 6.57], [9.13, 9.5, 3.06], [5.35, 3.96, 5.15], [6.93, 4.68, 0.93], [9.65, 8.2, 5.6], [5.52, 8.74, 8.81], [6.15, 3.33, 9.24], [8.24, 9.65, 9.61], [8.98, 3.32, 1.84], [1.42, 6.13, 4.62], [9.73, 0.29, 8.31], [9.68, 5.23, 10.76], [4.25, 1.52, 0.48], [8.47, 7.53, 10.63], [3.03, 10.34, 4.71], [3.15, 1.5, 6.8], [6.0, 9.82, 0.29], [4.02, 7.18, 1.02], [2.69, 2.55, 2.25], [5.41, 2.74, 2.46], [2.69, 3.91, 4.41], [0.24, 9.2, 9.35], [0.42, 2.04, 7.27], [0.18, 3.1, 0.11], [5.46, 5.89, 2.84], [1.92, 10.89, 10.62], [6.9, 9.3, 4.61], [7.44, 2.81, 3.88], [4.52, 10.63, 2.52], [9.97, 3.64, 5.55], [7.59, 3.41, 6.9], [6.92, 1.79, 0.69], [2.5, 8.93, 2.42], [2.53, 2.36, 9.32], [0.35, 4.37, 2.91], [9.38, 1.07, 5.81], [1.64, 4.42, 6.72], [7.72, 5.38, 8.8], [10.84, 4.17, 8.65], [5.98, 0.97, 5.35], [1.4, 1.52, 4.44], [4.44, 8.3, 3.96], [3.77, 5.78, 5.85], [10.64, 1.21, 2.37]], "P": [[5.24, 5.25, 5.9], [10.21, 7.41, 6.79]], "Si": [[0.68, 5.91, 3.13], [2.53, 7.64, 1.39], [2.34, 5.09, 5.4], [10.15, 3.81, 10.05], [4.39, 9.79, 8.23], [1.02, 9.61, 10.81], [6.82, 4.22, 8.11], [7.5, 9.53, 3.12], [8.17, 10.8, 8.45], [2.58, 2.41, 3.86], [3.64, 9.57, 3.35], [4.08, 2.83, 1.45], [10.47, 0.78, 6.97]], "Ti": [[6.64, 8.49, 10.23], [2.11, 2.63, 7.67], [8.52, 2.73, 5.46], [7.95, 5.69, 10.59], [10.66, 2.96, 1.86], [5.2, 5.75, 1.02], [5.79, 0.29, 1.27], [5.92, 7.34, 3.76]]}}, "density": {"method": "The volume that VASP's r²SCAN+rVV10 gave after the learned potential's quench.", "known_error": "It was 4% from the measured density (root mean square) in 45 oxide glasses and dense films.", "g_per_cm3": 2.72}, "thermal_conductivity": {"method": "Calculated by the harmonic theory of Allen and Feldman, in r²SCAN+rVV10 without spin, by our plane-wave PAW DFT code. That relaxed the cell's atoms again at its volume, to 0.003 eV/Å, and found its force constants by perturbation theory, at 500 eV and Γ. They were interpolated to 4×4×4 wavevectors, with the long-ranged forces of the Born charges. A mode's diffusivity sums its couplings to the others by the heat flux, and we gave that sum's delta function a Gaussian's standard deviation of 1.4 meV, which is four spacings of the lower half of the modes. The modes have Bose–Einstein statistics, and the structure is frozen at every temperature. Anharmonicity, the long free paths of sound waves, any electrons' heat and a film's interfaces are left out.", "known_error": "It usually reads low, and it failed its check on films. For about 55 bulk oxide glasses at room temperature, it gave a median 0.8 of the measured value, and 0.65 to 1.1 for eight in ten. About a quarter of those were measured as diffusivities, which we multiplied by our own heat capacities. For 19 oxide and nitride films the median was 0.8 too, but that range was 0.5 to 1.6, and it predicted the changes between one laboratory's films no better than assuming none. In–Zn and In–Ga–Zn oxides read 0.45 to 0.75, and no oxide of Hf or Zr could be checked. Other temperatures are nearly unchecked, and the cold values can be much lower still, as Si₃N₄'s was at 100 K.", "at_300_k_w_per_m_k": 0.932, "along_x_y_and_z_at_300_k_w_per_m_k": [0.925, 0.912, 0.959], "by_temperature_w_per_m_k": {"100 K": 0.446, "150 K": 0.631, "200 K": 0.763, "250 K": 0.86, "300 K": 0.932, "400 K": 1.03, "500 K": 1.09, "600 K": 1.13}}, "dielectric_response": {"method": "Perturbation theory in r²SCAN+rVV10 by our DFT code, on a shifted 2×2×2 mesh, with the ions' part from the harmonic modes at Γ. One soft mode can dominate that part in a cell.", "known_error": "These weren't themselves checked against measurements. In 356 oxide cells both constants were a median 2% above those of a method in VASP, whose static constant erred by about 25% against measured oxides. That one was 1.6 to 1.8 times too high for five of nine films with much La or Zr, and only 0.4 to 0.6 of the four highest measured constants, those of Nb₂O₅, SrTa₂O₆, LaLuO₃ and a bismuth borate.", "electronic_dielectric_constant": 2.78, "static_dielectric_constant": 6.88, "mean_born_charges_e": {"Al": 2.91, "O": -1.82, "P": 3.72, "Si": 3.37, "Ti": 4.0}}, "run_times": ["r²SCAN+rVV10 relaxation, perturbation theory with a field and Allen–Feldman sums in our DFT code (100 atoms): 493 s on 16 vCPUs (AMD EPYC)."]}